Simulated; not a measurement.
{"formula": "Ba2SiS4", "space_group": "Pnma", "property": "phonon spectrum", "method": {"name": "harmonic phonons by finite displacements in r²SCAN+rVV10", "program": "The DFT code for the forces and phonopy 4.13 for the interpolation, with our own scripts for the force constants and sums", "known_error": "In our tests of r²SCAN on insulators without moments, the highest optical frequency at Γ, without any longitudinal shift, was typically 1.3% from the measured one (91 crystals) and the entropy at 298 K 1.2% (62), with nine in ten within about 6 and 4%, but one soft polar mode was 30% too low."}, "notes": ["The force constants are from frozen waves at 8 distinct wavevectors, on a superlattice that is at least 13 Å across.", "The LO–TO splitting is from Born charges and ε∞ found by perturbation theory with r²SCAN.", "The optical frequencies at Γ are without the shift of the longitudinal modes.", "The sums over the modes are given whether or not the crystal survives to each temperature, and leave out anharmonicity and thermal expansion.", "An instability between the calculated wavevectors could be missed, as could a weak one to a uniform strain.", "The Debye temperature is that of a Debye spectrum with the same mean frequency, and can lie far from the usual one, which rests on the sound waves.", "The dispersion's lines are in the reciprocal axes of the conventional cell, and run from Γ up to the wave that doubles the primitive cell. A point with * is interpolated, which is least sure for the lowest branches, and can make a real mode imaginary. At ζ = 0 the longitudinal modes have their shift for that direction.", "Wavevectors q are in the reciprocal axes of the conventional cell.", "The remaining notes are on the crystal's structure and ground state.", "The gap in r²SCAN+rVV10 is typically 20 to 30% too narrow, by our tests."], "values": {"has_imaginary_modes": false, "highest_frequency_cm-1": 577, "optical_frequencies_at_gamma_cm-1": [33, 34, 41, 41, 42, 51, 55, 57, 60, 61, 64, 64, 68, 71, 72, 73, 74, 76, 77, 80, 89, 90, 90, 90, 103, 105, 106, 108, 112, 114, 114, 123, 124, 126, 127, 130, 131, 134, 135, 139, 146, 152, 156, 158, 168, 183, 183, 191, 195, 198, 202, 202, 211, 243, 243, 244, 244, 245, 247, 247, 248, 264, 264, 268, 269, 420, 421, 422, 423, 512, 521, 530, 536, 538, 542, 542, 542, 546, 552, 554, 558], "highest_longitudinal_frequency_at_gamma_cm-1": 577, "frequencies_at_zone_boundary_cm-1": {"q = (0, 0, 1/2)": [25, 25, 25, 25, 34, 34, 44, 44, 56, 56, 61, 61, 64, 64, 68, 68, 72, 72, 79, 79, 79, 79, 82, 82, 86, 86, 92, 92, 103, 103, 112, 112, 123, 123, 124, 124, 128, 128, 128, 128, 133, 133, 149, 149, 159, 159, 169, 169, 183, 183, 193, 193, 199, 199, 208, 208, 244, 244, 244, 244, 245, 245, 249, 249, 263, 263, 270, 270, 421, 421, 422, 422, 516, 516, 540, 540, 541, 541, 542, 542, 553, 553, 558, 558], "q = (0, 1/2, 1/2)": [25, 25, 28, 28, 56, 56, 60, 60, 63, 63, 65, 65, 66, 66, 70, 70, 73, 73, 81, 81, 82, 82, 92, 92, 99, 99, 103, 103, 104, 104, 111, 111, 116, 116, 125, 125, 132, 132, 138, 138, 145, 145, 157, 157, 164, 164, 164, 164, 190, 190, 191, 191, 202, 202, 205, 205, 238, 238, 242, 242, 256, 256, 259, 259, 261, 261, 263, 263, 417, 417, 417, 417, 515, 515, 517, 517, 537, 537, 543, 543, 557, 557, 575, 575], "q = (0, 1/2, 0)": [29, 29, 33, 33, 53, 53, 61, 61, 62, 62, 63, 63, 66, 66, 72, 72, 77, 77, 81, 81, 82, 82, 88, 88, 99, 99, 101, 101, 108, 108, 117, 117, 121, 121, 126, 126, 128, 128, 132, 132, 148, 148, 152, 152, 162, 162, 164, 164, 188, 188, 195, 195, 203, 203, 204, 204, 240, 240, 240, 240, 256, 256, 260, 260, 262, 262, 262, 262, 417, 417, 417, 417, 515, 515, 519, 519, 537, 537, 542, 542, 557, 557, 575, 575], "q = (1/2, 1/2, 1/2)": [30, 30, 30, 30, 58, 58, 58, 58, 62, 62, 62, 62, 72, 72, 72, 72, 84, 84, 84, 84, 92, 92, 92, 92, 100, 100, 100, 100, 106, 106, 106, 106, 122, 122, 122, 122, 129, 129, 129, 129, 151, 151, 151, 151, 163, 163, 163, 163, 197, 197, 197, 197, 201, 201, 201, 201, 240, 240, 240, 240, 254, 254, 254, 254, 261, 261, 261, 261, 418, 418, 418, 418, 517, 517, 517, 517, 540, 540, 540, 540, 566, 566, 566, 566], "q = (1/2, 0, 0)": [34, 34, 38, 38, 47, 47, 54, 54, 58, 58, 63, 63, 64, 64, 65, 65, 71, 71, 77, 77, 83, 83, 86, 86, 90, 90, 94, 94, 102, 102, 107, 107, 113, 113, 122, 122, 124, 124, 132, 132, 133, 133, 138, 138, 159, 159, 178, 178, 186, 186, 192, 192, 202, 202, 208, 208, 243, 243, 244, 244, 245, 245, 247, 247, 264, 264, 268, 268, 420, 420, 425, 425, 517, 517, 535, 535, 540, 540, 542, 542, 555, 555, 565, 565], "q = (1/2, 0, 1/2)": [34, 34, 42, 42, 44, 44, 52, 52, 61, 61, 62, 62, 63, 63, 64, 64, 78, 78, 82, 82, 83, 83, 86, 86, 90, 90, 92, 92, 98, 98, 105, 105, 117, 117, 125, 125, 125, 125, 130, 130, 132, 132, 137, 137, 162, 162, 170, 170, 187, 187, 192, 192, 206, 206, 208, 208, 243, 243, 245, 245, 245, 245, 247, 247, 265, 265, 266, 266, 420, 420, 425, 425, 518, 518, 535, 535, 540, 540, 542, 542, 557, 557, 562, 562], "q = (1/2, 1/2, 0)": [35, 35, 35, 35, 58, 58, 58, 58, 62, 62, 62, 62, 71, 71, 71, 71, 84, 84, 84, 84, 94, 94, 94, 94, 100, 100, 100, 100, 108, 108, 108, 108, 120, 120, 120, 120, 127, 127, 127, 127, 152, 152, 152, 152, 163, 163, 163, 163, 197, 197, 197, 197, 202, 202, 202, 202, 240, 240, 240, 240, 254, 254, 254, 254, 261, 261, 261, 261, 418, 418, 418, 418, 517, 517, 517, 517, 540, 540, 540, 540, 566, 566, 566, 566]}, "dispersion_cm-1": {"(ζ, 0, 0)": {"ζ = 0": [0, 0, 0, 33, 34, 41, 42, 44, 51, 55, 57, 60, 61, 64, 64, 67, 71, 72, 73, 74, 76, 78, 80, 89, 90, 90, 93, 103, 105, 106, 108, 112, 113, 114, 123, 124, 126, 130, 131, 132, 134, 135, 139, 152, 152, 156, 168, 183, 183, 191, 192, 195, 198, 202, 202, 211, 243, 243, 244, 244, 245, 247, 248, 248, 264, 268, 269, 273, 420, 421, 422, 423, 512, 521, 530, 538, 542, 542, 542, 546, 552, 554, 558, 571], "ζ = 1/4*": [19, 23, 34, 41, 42, 43, 50, 50, 52, 54, 57, 60, 61, 64, 66, 69, 70, 71, 71, 75, 78, 81, 85, 86, 88, 94, 97, 98, 99, 101, 108, 111, 112, 117, 123, 124, 126, 127, 129, 130, 135, 135, 136, 142, 156, 160, 171, 184, 185, 187, 191, 194, 201, 202, 204, 211, 243, 243, 243, 245, 245, 246, 248, 248, 264, 266, 267, 272, 420, 421, 423, 424, 513, 520, 531, 539, 541, 542, 542, 543, 553, 556, 558, 569], "ζ = 1/2": [34, 34, 38, 38, 47, 47, 54, 54, 58, 58, 63, 63, 64, 64, 65, 65, 71, 71, 77, 77, 83, 83, 86, 86, 90, 90, 94, 94, 102, 102, 107, 107, 113, 113, 122, 122, 124, 124, 132, 132, 133, 133, 138, 138, 159, 159, 178, 178, 186, 186, 192, 192, 202, 202, 208, 208, 243, 243, 244, 244, 245, 245, 247, 247, 264, 264, 268, 268, 420, 420, 425, 425, 517, 517, 535, 535, 540, 540, 542, 542, 555, 555, 565, 565]}, "(0, ζ, 0)": {"ζ = 0": [0, 0, 0, 33, 34, 41, 41, 42, 51, 55, 57, 60, 61, 64, 64, 71, 71, 73, 74, 75, 76, 77, 80, 90, 90, 90, 103, 105, 106, 108, 112, 113, 114, 114, 123, 124, 126, 127, 131, 134, 135, 139, 146, 152, 156, 158, 158, 168, 183, 186, 191, 195, 198, 202, 202, 211, 243, 243, 244, 244, 247, 247, 248, 250, 264, 264, 268, 269, 420, 421, 422, 423, 512, 521, 530, 536, 538, 542, 542, 546, 552, 554, 558, 577], "ζ = 1/4*": [22, 30, 33, 34, 34, 42, 50, 55, 57, 58, 60, 60, 63, 71, 72, 75, 75, 75, 76, 80, 80, 82, 89, 89, 91, 93, 95, 100, 107, 111, 112, 118, 119, 122, 124, 126, 128, 131, 132, 138, 140, 141, 143, 152, 154, 155, 162, 164, 189, 190, 191, 196, 198, 200, 205, 209, 241, 243, 243, 244, 251, 253, 253, 253, 260, 262, 266, 266, 418, 419, 420, 420, 512, 519, 525, 528, 536, 542, 543, 548, 550, 554, 565, 577], "ζ = 1/2": [29, 29, 33, 33, 53, 53, 61, 61, 62, 62, 63, 63, 66, 66, 72, 72, 77, 77, 81, 81, 82, 82, 88, 88, 99, 99, 101, 101, 108, 108, 117, 117, 121, 121, 126, 126, 128, 128, 132, 132, 148, 148, 152, 152, 162, 162, 164, 164, 188, 188, 195, 195, 203, 203, 204, 204, 240, 240, 240, 240, 256, 256, 260, 260, 262, 262, 262, 262, 417, 417, 417, 417, 515, 515, 519, 519, 537, 537, 542, 542, 557, 557, 575, 575]}, "(0, 0, ζ)": {"ζ = 0": [0, 0, 0, 34, 35, 41, 41, 42, 51, 55, 57, 61, 64, 64, 66, 67, 71, 72, 73, 74, 76, 77, 80, 89, 90, 90, 90, 103, 105, 107, 108, 112, 114, 123, 124, 124, 126, 127, 130, 134, 135, 139, 146, 150, 156, 158, 168, 172, 183, 183, 191, 195, 198, 202, 202, 212, 243, 243, 244, 244, 245, 247, 247, 251, 264, 264, 268, 269, 420, 421, 422, 423, 512, 521, 536, 538, 542, 542, 542, 546, 552, 554, 558, 558], "ζ = 1/4*": [12, 14, 23, 32, 36, 38, 38, 43, 55, 55, 57, 62, 63, 64, 66, 68, 72, 72, 76, 77, 77, 77, 82, 85, 88, 89, 91, 101, 101, 106, 109, 114, 116, 123, 124, 125, 125, 127, 131, 132, 135, 136, 148, 149, 157, 158, 168, 171, 183, 183, 192, 194, 198, 200, 205, 211, 243, 243, 244, 244, 245, 246, 248, 251, 263, 263, 269, 270, 420, 421, 422, 423, 513, 519, 538, 539, 541, 542, 543, 544, 552, 554, 558, 558], "ζ = 1/2": [25, 25, 25, 25, 34, 34, 44, 44, 56, 56, 61, 61, 64, 64, 68, 68, 72, 72, 79, 79, 79, 79, 82, 82, 86, 86, 92, 92, 103, 103, 112, 112, 123, 123, 124, 124, 128, 128, 128, 128, 133, 133, 149, 149, 159, 159, 169, 169, 183, 183, 193, 193, 199, 199, 208, 208, 244, 244, 244, 244, 245, 245, 249, 249, 263, 263, 270, 270, 421, 421, 422, 422, 516, 516, 540, 540, 541, 541, 542, 542, 553, 553, 558, 558]}}, "density_of_states": {"bin_width_cm-1": 40, "percent_of_modes": [5, 18, 17, 14, 9, 4, 14, 0, 0, 0, 5, 0, 3, 9, 3]}, "mean_frequency_cm-1": 206, "mean_frequency_by_element_cm-1": {"Ba": 78, "Si": 405, "S": 221}, "debye_temperature_of_the_mean_frequency_K": 396, "widest_gap_cm-1": 144, "branch_groups": [{"branches": 56, "range_cm-1": [0, 212], "kinetic_energy_percent": {"S": 53, "Ba": 43}}, {"branches": 12, "range_cm-1": [238, 273], "kinetic_energy_percent": {"S": 81, "Si": 18}}, {"branches": 4, "range_cm-1": [417, 425], "kinetic_energy_percent": {"S": 99}}, {"branches": 12, "range_cm-1": [512, 577], "kinetic_energy_percent": {"Si": 62, "S": 38}}], "zero_point_energy_meV_per_atom": 38.4, "vibrational_free_energy_meV_per_atom": {"50 K": 37, "100 K": 33, "200 K": 12, "298 K": -19, "600 K": -154, "1000 K": -391}, "vibrational_entropy_J_per_K_mol_atoms": {"50 K": 5.3, "100 K": 13.4, "200 K": 25.6, "298 K": 34.1, "600 K": 50.5, "1000 K": 63.0}, "isochoric_heat_capacity_J_per_K_mol_atoms": {"50 K": 8.5, "100 K": 14.8, "200 K": 20.1, "298 K": 22.3, "600 K": 24.2, "1000 K": 24.7}, "isochoric_specific_heat_at_298_K_J_per_g_K": 0.361, "mean_on_site_force_constant_N_per_m": {"Ba": 60, "Si": 325, "S": 129}, "rms_displacement_along_one_axis_at_298_K_Å": {"Ba": 0.129, "Si": 0.095, "S": 0.13}, "rms_displacement_along_one_axis_at_0_K_Å": {"Ba": 0.044, "Si": 0.048, "S": 0.06}, "rms_displacement_by_axis_at_298_K_Å": {"Ba": {"a": 0.11, "b": 0.125, "c": 0.149}, "Si": {"a": 0.094, "b": 0.092, "c": 0.098}, "S": {"a": 0.118, "b": 0.129, "c": 0.142}}}, "structure": {"cell": {"a": 8.924, "b": 6.758, "c": 12.035}, "sites": [["Ba", "4c", 0.0204, 0.25, 0.1709], ["Ba", "4c", 0.367, 0.25, 0.911], ["Si", "4c", 0.2677, 0.25, 0.5759], ["S", "4c", 0.003, 0.25, 0.9024], ["S", "4c", 0.1911, 0.25, 0.409], ["S", "8d", 0.1747, 0.5058, 0.6475]], "relaxed_in": "r²SCAN+rVV10", "starting_structure": "a calculated one from the Materials Project"}, "ground_state": {"method": "r²SCAN+rVV10", "program": "dft", "energy_above_hull_meV_per_atom": 0, "magnetic_order": "none"}, "notes_on_the_results": {"notes": ["The zone's boundary is listed only where a wave doubles the cell. The softest mode there has 65% of its kinetic energy on Ba and 29% on S, and moves the atoms mostly along b."]}, "run_times": {"this_property": ["r²SCAN+rVV10 single point (28 atoms, 16 k-points): 30 s on 4 vCPUs (AMD EPYC).", "r²SCAN+rVV10 single point, 109 runs: from 9 s (28 atoms, 16 k-points) to 32 s (56 atoms, 8 k-points) on 16 vCPUs (AMD EPYC), summing to 36 min.", "r²SCAN DFPT permittivity and Born charges with their ground state (28 atoms, 18 k-points, further k-points of its own for the field's response): 80 s on 16 vCPUs (AMD EPYC).", "phonopy, phonon spectrum and thermal properties from given force constants (28 atoms): 4 s on 4 vCPUs (AMD EPYC).", "phonopy, phonon density of states from given force constants (28 atoms): 2 s on 4 vCPUs (AMD EPYC).", "phonopy, phonon dispersion from given force constants (28 atoms): 1 s on 4 vCPUs (AMD EPYC).", "Together these used 10 vCPU-hours."]}}